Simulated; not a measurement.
{"formula": "Zr3SnO8", "space_group": "P-43m", "property": "core-level shift in X-ray photoemission", "of": {"line": "Sn 3d", "reference": "white tin, in space group 141"}, "method": {"name": "r²SCAN without spin–orbit coupling, with a core electron taken out of one atom in a supercell of 48 atoms, and the valence electrons relaxed (ΔSCF). Our own script subtracts the reference crystal's result", "program": "VASP 6.6.1, with our DFT code and pydefect 0.10.1 for a charged supercell's images", "known_error": "In our tests on 16 lines of oxides with a gap, 11 shifts were 0.4 to 1.5 eV above the measured ones, by 1.1 on average, and the others, which were Ti's and those of the narrow-gap Bi₂O₂Se, were up to 0.8 below them."}, "notes": ["The hole leaves the supercell charged. The screening part includes a correction of +0.51 eV for its periodic images, with the electrons' permittivity of 5.0 that our DFT code gives in r²SCAN.", "Counted from the valence band's top, as the known error's measurements of such crystals are too, a shift tells as much of that top as of the atom's charge. Counted from the Fermi level, as most spectra are, the line would lie higher by up to that top's real distance from the conduction band. The top is r²SCAN's, whose error differs between kinds of state, so a small shift between two crystals with unlike tops may be the functional's.", "A positive shift is a higher binding energy than the reference's. The initial-state part is from the level's depth in the ground state, and the screening part is positive where the hole is screened less well than in the reference. Satellites, vibrations and surfaces are left out.", "The level's depth is from the crystal's own cell, and the screening part from two runs of the supercell with the same settings, with the hole and without. There the hole's atom is a species of its own, and the others may have softer PAW files.", "The reference was calculated at its measured structure.", "The remaining notes are on the crystal's structure and ground state.", "The gap in r²SCAN is typically 20 to 30% too narrow, by our tests."], "structure": {"cell": {"a": 5.128}, "sites": [["Zr", "3c", 0, 0.5, 0.5], ["Sn", "1a", 0, 0, 0], ["O", "4e", 0.2219, 0.2219, 0.2219], ["O", "4e", 0.711, 0.711, 0.711]], "relaxed_in": "r²SCAN", "starting_structure": "a calculated one from the Alexandria database"}, "values": {"binding_energy_from_the_valence_band_top_eV": 484.2, "binding_energy_shift_eV": -0.7, "initial_state_part_eV": -2.37, "screening_part_eV": 1.67, "counted_from": "the valence band's top", "reference_counted_from": "the Fermi level"}, "ground_state": {"method": "r²SCAN", "program": "our DFT code", "energy_above_hull_meV_per_atom": 48, "magnetic_order": "none"}, "run_times": {"this_property": ["Our DFT code, r²SCAN DFPT permittivity and Born charges with their ground state (12 atoms, 5×5×5 k-mesh, further k-points of its own for the field's response): 9 s on 4 vCPUs (AMD EPYC 9R45).", "pydefect, image-charge correction: 2 s on 4 vCPUs (Intel Xeon).", "Its runs, timed or not, include those on its reference."]}}